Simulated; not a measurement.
{"formula": "HgPd4F12", "space_group": "I4/mmm", "property": "orbital make-up of the electronic states", "method": {"name": "r²SCAN, with Löwdin's projections of the states", "program": "our DFT code", "known_error": "In our tests on 61 crystals, our DFT code and VASP agreed within 0.05 eV on a centre and 1 point on a share nine times in ten, but another choice of orbitals often changes a share by 10 to 60% of itself, and typically moves a centre by 0.1 eV, or by 0.3 for an early metal's d and 0.7 for a metal's p."}, "notes": ["Our DFT code projects the states on free atoms' orbitals, made orthogonal by Löwdin's method, and our own script averages over energy, so counts and shares are approximate.", "A shell's centre is the mean energy of the middle 80% of its filled states, over all its element's atoms, and its marks are the means around their 10% and 90% points. Its count includes its share of the bonds, so a formally empty shell has one too.", "What a shell has below the lowest energy that is counted, as in the 2s bands of N, O and F, is left out, so its count can be short.", "Energies are from the Fermi level, and states are counted down to −12 eV, or −17 for Hg 5d. A shell may have gaps between its marks, so its centre is a mean and needn't be a level. Weight in a distant band can pull a mark far out, and the centre too.", "Densities of states are of both spins, and are converged to about 5%, except beside narrow peaks and in dips. Those at the Fermi level are averaged over about 0.1 eV, so beside a steep edge they take in its tail.", "The rest of the states lies in shells that aren't named, such as most elements' outer s, or in no orbital, as between the atoms. Most metals' empty p shells aren't projected on, so their neighbours' counts and shares take in part of that weight.", "These states are calculated without spin–orbit coupling, which would split Hg 5d.", "The remaining notes are on the crystal's structure and ground state.", "Without a U, r²SCAN can turn an insulating oxide or halide with moments into a metal.", "r²SCAN can give a metal moments that are too large, or that the real one lacks, and can choose the wrong order."], "structure": {"cell": {"a": 8.206, "c": 7.665}, "sites": [["Hg", "2a", 0, 0, 0], ["Pd", "8f", 0.25, 0.25, 0.25], ["F", "8h", 0.3028, 0.3028, 0], ["F", "16n", 0, 0.2375, 0.1853]], "relaxed_in": "r²SCAN", "starting_structure": "a calculated one from the Alexandria database"}, "values": {"filled_shells": {"Hg 5d": {"electrons_per_atom": 9.9, "centre_eV": -5.4, "lower_mark_eV": -6.7, "upper_mark_eV": -3.0}, "Pd 4d": {"electrons_per_atom": 8.1, "centre_eV": -2.57, "lower_mark_eV": -6.2, "upper_mark_eV": -0.8}, "F 2p": {"electrons_per_atom": 5.6, "centre_eV": -4.4, "lower_mark_eV": -6.5, "upper_mark_eV": -2.0}}, "states_at_the_fermi_level_per_eV_per_atom": 0.093, "mean_states_per_eV_per_atom_in_ranges_from_the_fermi_level": {"−1.5 to 0 eV": 0.66, "−0.3 to 0 eV": 0.095, "0 to 0.3 eV": 0.096, "0 to 1.5 eV": 0.18}, "shares_at_the_fermi_level_percent": {"Pd 4d": 61, "F 2p": 33, "the rest": 6}, "states_at_the_fermi_level_per_eV_per_atom_of_its_element": {"Hg 5d": 0.002, "Pd 4d": 0.24, "F 2p": 0.043}}, "ground_state": {"method": "r²SCAN", "program": "our DFT code", "energy_above_hull_meV_per_atom": 36, "magnetic_order": "antiferromagnetic"}, "notes_on_the_results": {"notes": ["Within 1.5 eV of the Fermi level the density of states, per eV and atom and averaged over about 0.1 eV, is highest (1.44) at −1.20 eV. It stays above half of that from −2.03 to −1.07 eV, which reaches beyond those 1.5 eV. Within 1.5 eV of the Fermi level it is lowest (0.085) at +0.05 eV."]}, "run_times": {"this_property": ["Our DFT code, r²SCAN single point with density of states (17 atoms, 7×7×7 k-mesh, 12×12×12 k-mesh for the density of states, spin-polarised): 3.4 min on 16 vCPUs (Intel Xeon)."]}}